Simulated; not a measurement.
{"formula": "TbHoCF2", "space_group": "P3m1", "property": "refractive index and optical absorption", "method": {"name": "r²SCAN by independent particles, moved to HSE06's gap, without excitons, local fields, phonons or spin–orbit coupling", "program": "our DFT code", "known_error": "We have no test with 4f electrons held in the core, and in our tests on 54 other crystals with direct gaps over 1.2 eV, it missed the refractive index measured below the gap by 3% on average."}, "notes": ["The 4f electrons of Tb and Ho are held in the core, so every transition from or to them is missing, and the real crystal can absorb light below these onsets.", "The onsets share the error of HSE06's gap. In our tests on six semiconductors with 4f electrons in the core, HSE06's gap was narrower than the measured one, mostly an edge of absorption, by 0.35 eV on average and by up to 0.6.", "The remaining notes are on the crystal's structure and ground state.", "Tb and Ho are calculated as trivalent, with their 4f electrons held in the core, so those moments and levels are left out. Their PAW files are pslibrary's, regenerated with an added f projector that was set by agreement with VASP.", "Tb's filled 4f level can really lie above the anions' bands, and narrow the gap greatly.", "The gap in r²SCAN is typically 20 to 30% too narrow, by our tests."], "caution": "Some of these results are doubtful; see the notes after them.", "values": {"refractive_index_at_long_wavelengths": 2.5, "electronic_permittivity": 6.23, "refractive_index_at_589_nm": 3.21, "refractive_index_at_589_nm_by_polarisation": {"across c": 3.5, "along c": 2.55}, "birefringence_at_long_wavelengths": 0.257, "birefringence_at_589_nm": 0.952, "abbe_number": null, "onset_of_direct_absorption_at_1_per_μm_eV": 2.06, "onset_above_band_gap_eV": 0.17, "onset_of_direct_absorption_at_10_per_μm_eV": 2.19, "direct_absorption_at_589_nm_per_μm": 6.5, "efficiency_of_an_ideal_solar_cell_0.5_μm_thick_by_direct_absorption_percent": 19.4}, "structure": {"cell": {"a": 3.659, "c": 6.289}, "sites": [["Tb", "1a", 0, 0, 0], ["Ho", "1b", "1/3", "2/3", 0.43], ["C", "1c", "2/3", "1/3", 0.2157], ["F", "1a", 0, 0, 0.5969], ["F", "1b", "1/3", "2/3", 0.8209]], "relaxed_in": "r²SCAN", "starting_structure": "a calculated one from the Open Quantum Materials Database"}, "ground_state": {"method": "r²SCAN", "program": "our DFT code", "energy_above_hull_meV_per_atom": 1, "magnetic_order_without_4f_moments": "none"}, "notes_on_the_results": {"notes": ["Every transition is moved up by 0.54 eV, which makes the least direct gap 2.06 eV, as in HSE06. The band gap in HSE06 is 1.88 eV, and without phonons nothing is absorbed between the two.", "The transition across r²SCAN's least direct gap, at M, is allowed: its Kane energy 2|p|²/m is 1.19 eV, as a mean over polarisations (1.8 across c and 0.00 along c).", "Some polarisation reaches 1 per μm at 2.06 eV, and at 2.29 eV all of them do, a spread of 0.24 eV. By axis, it is first reached at 2.06 eV across c and 2.29 eV along c.", "Up to 9 eV, the mean ε₂, smoothed by 0.1 eV, has peaks of 5.3 at 2.7 eV, 5.8 at 4.0 eV, 4.0 at 5.3 eV and 7.3 at 7.9 eV.", "Light of 589 nm lies above the direct gap, so the index there is the real part of a complex one, which we haven't tested and which can change fast with the wavelength. The mean index rises by 0.0917 from 656 to 486 nm, for an Abbe number of 24.1, which doesn't count, since the crystal absorbs at or near those wavelengths.", "Sunlight (AM1.5G) offers 17.4 mA/cm² above the band gap of 1.88 eV, of which a film 500 nm thick on a mirror, with no reflection at its front, absorbs 13.4 by direct transitions. With only the radiative loss of a perfect absorber with that gap, a film's efficiency would be 19.4%."]}, "run_times": {"this_property": ["Our DFT code, HSE06 single point with band energies (5 atoms, 243 k-points, bands at 3 k-points): 96 s on 16 vCPUs (Intel Xeon).", "Our DFT code, r²SCAN single point with independent-particle optics (5 atoms, 288 k-points, 47 bands, k·p interpolation between the k-points): 42 s on 4 vCPUs (Intel Xeon).", "Our DFT code, r²SCAN single point with independent-particle optics (5 atoms, 288 k-points, 1 k-point for the optics, 19 empty bands): 17 s on 4 vCPUs (Intel Xeon).", "Together these used 30 vCPU-minutes."]}}